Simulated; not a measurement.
{"formula": "TlCuAsBr6", "space_group": "C2", "property": "magnetic ground state among collinear orders", "method": {"name": "r²SCAN+rVV10", "program": "dft", "known_error": "On insulators without a U in our tests, it told rightly whether a magnet has a net moment or is an antiferromagnet in 124 of 135, missed measured ordered moments by 0.4 μB on average, and gave an order to 9 of 22 that really have none. Its competing phases and elements may have used any of our builds. Put on one zero, their energies agreed within 0.13 meV per atom in nine of ten, but about one magnetic run in fifty ended in another state."}, "notes": ["The moments are spins alone, and a site's is that within a sphere whose radius is about 0.4 of its atom's shortest bond.", "A label such as Br1 counts that element's sites, in the structure's order.", "The values with spin–orbit coupling rest on a further run, with no atom moved and the spins started along c. All the others leave it out.", "r²SCAN binds monovalent Cu in halides too weakly against divalent Cu and the metal, by 0.3 to 0.5 eV for each Cu atom in our tests against measurement. So it makes the real CuCl, CuBr and CuI unstable, and halides with less Cu too stable.", "Without a U, the gap in r²SCAN+rVV10 of a compound with moments on an open d shell can be several times too narrow."], "caution": "Some of these results are doubtful; see the notes after them.", "values": {"magnetic_order": "antiferromagnetic", "kind_of_order_is_decided_in_this_method": true, "net_moment_μB_per_formula_unit": 0.0, "site_moments_μB": {"Cu": [0.47, -0.47], "Br1": [0.08, -0.08], "Br3": [0.07, -0.07]}, "with_spin_orbit": {"sizes_of_spin_moments_μB": {"Cu": 0.47}}, "without_it_on_the_same_k_points": {"sizes_of_spin_moments_μB": {"Cu": 0.47}}, "list_of_orders": [{"order": "the ground state's order (spins opposed in none of the Cu–Cu pairs at 6.64 Å and half at 6.70 Å)", "energy_meV_per_magnetic_atom": -2.8}, {"order": "spins opposed in all of the Cu–Cu pairs at 6.64 Å and half at 6.70 Å", "energy_meV_per_magnetic_atom": -2.6}, {"order": "spins opposed in none of the Cu–Cu pairs at 6.64 Å and all at 6.70 Å", "energy_meV_per_magnetic_atom": -2.1}, {"order": "spins opposed in all of the Cu–Cu pairs at 6.64 Å and all at 6.70 Å", "energy_meV_per_magnetic_atom": -1.1}, {"order": "parallel spins", "energy_meV_per_magnetic_atom": 0}]}, "structure": {"cell": {"a": 7.761, "b": 10.921, "c": 6.631, "beta": 103.91}, "sites": [["Tl", "2a", 0, 0, 0], ["Cu", "2b", 0, 0.7519, 0.5], ["As", "2b", 0, 0.3902, 0.5], ["Br", "4c", 0.1164, 0.6059, 0.7647], ["Br", "4c", 0.1549, 0.2493, 0.7669], ["Br", "4c", 0.2123, 0.9094, 0.6527]], "relaxed_in": "r²SCAN+rVV10", "starting_structure": "a calculated one from the Alexandria database"}, "ground_state": {"method": "r²SCAN+rVV10", "program": "dft", "energy_above_hull_meV_per_atom": 55}, "notes_on_the_results": {"notes": ["By their coarse meshes of k-points, the list's energies can be several meV off.", "The crystal's relaxation moved far from the starting structure.", "Spins are parallel out to 6.63 Å, and opposed in half of the Cu–Cu pairs at 6.70 Å and in all at 7.76 Å. The spins form alternating (110) layers, 6.2 Å apart. With its spins parallel, the net moment is 1.00 μB per formula unit, which counts the spin outside the spheres too.", "This is the lowest state found from 11 collinear starts. The list's distances and energies, per Cu, are from rougher runs with fewer k-points, on the structure relaxed from parallel spins. With the two compared states relaxed and with the full k-points, this state lies 2.8 meV per Cu below parallel spins. The list leaves out further states, from −0.2 up."]}}